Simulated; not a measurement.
{"formula": "K2FeGe3Se8", "space_group": "P2_1", "property": "relaxed structure and ground state", "method": {"name": "vdW-DF-cx", "program": "VASP 6.6.1", "in_general": "The crystal is relaxed with density functional theory in VASP, a plane-wave PAW code, using vdW-DF-cx, a nonlocal van der Waals functional, with spin. DFT starts from a learned potential's guess (PET-MAD or PET-OMat) where that lies near the starting structure, and from the starting structure too where the guess goes far. A few collinear magnetic orders are tried wherever a moment survives, and the relaxation keeps the starting symmetry unless such an order lowers it. All this is at 0 K, for perfectly ordered crystals, without zero-point energy, spin–orbit coupling or a Hubbard U. VASP gives the energies, forces and stresses, and our own optimiser moves the atoms and the cell, with the stress corrected for the finite cutoff.", "caveats": ["This functional's exchange is a GGA's, which makes a magnetic insulator's gap far too narrow, or closes it. In our test rev-vdW-DF2 gave NiCl₂ 1.0 eV, where HSE06 gave 4.2.", "The ground state's runs didn't search the filling of the open d or f shell, so a state of lower energy, perhaps with a gap, may have been missed."]}, "notes": ["This functional's exchange is a GGA's, which makes a magnetic insulator's gap far too narrow, or closes it. In our test rev-vdW-DF2 gave NiCl₂ 1.0 eV, where HSE06 gave 4.2."], "values": {"volume_Å3_per_atom": 27.77, "density_g_per_cm3": 4.2, "formation_energy_eV_per_atom": -0.499, "band_gap_eV": 0.0, "magnetic_order": "antiferromagnetic", "net_spin_moment_μB_per_formula_unit": 0.0, "largest_atomic_spin_moment_μB": 3.07}, "structure": {"cell": {"a": 7.395, "b": 12.094, "c": 17.475, "beta": 95.82}, "sites": [["K", "2a", 0.2223, 0, 0.0811], ["K", "2a", 0.2426, 0.6301, 0.5807], ["K", "2a", 0.25, 0.6836, 0.206], ["K", "2a", 0.2574, 0.9543, 0.6972], ["Fe", "2a", 0.0072, 0.3186, 0.0902], ["Fe", "2a", 0.4565, 0.8228, 0.3939], ["Ge", "2a", 0.0321, 0.3011, 0.597], ["Ge", "2a", 0.2487, 0.268, 0.9262], ["Ge", "2a", 0.263, 0.2452, 0.2646], ["Ge", "2a", 0.2676, 0.3664, 0.4276], ["Ge", "2a", 0.303, 0.3909, 0.7682], ["Ge", "2a", 0.4822, 0.8349, 0.8947], ["Se", "2a", 0.0178, 0.9049, 0.5244], ["Se", "2a", 0.0134, 0.1754, 0.1868], ["Se", "2a", 0.0384, 0.7263, 0.0338], ["Se", "2a", 0.0371, 0.4524, 0.6894], ["Se", "2a", 0.2251, 0.6857, 0.3958], ["Se", "2a", 0.2221, 0.9514, 0.893], ["Se", "2a", 0.23, 0.4384, 0.2972], ["Se", "2a", 0.2498, 0.4449, 0.0955], ["Se", "2a", 0.269, 0.1965, 0.7973], ["Se", "2a", 0.2882, 0.461, 0.8974], ["Se", "2a", 0.2893, 0.1735, 0.395], ["Se", "2a", 0.3033, 0.195, 0.599], ["Se", "2a", 0.4126, 0.9307, 0.2755], ["Se", "2a", 0.4425, 0.7166, 0.7795], ["Se", "2a", 0.4771, 0.9459, 0.504], ["Se", "2a", 0.5061, 0.1951, 0.0043]], "relaxed_in": "vdW-DF-cx", "starting_structure": "a calculated one from the Materials Project", "before_relaxation": {"space_group": "P2_1", "cell": {"a": 7.582, "b": 12.625, "c": 17.846, "beta": 95.96}, "sites": [["K", "2a", 0.2229, 0, 0.0796], ["K", "2a", 0.2371, 0.6272, 0.5769], ["K", "2a", 0.2416, 0.6771, 0.2055], ["K", "2a", 0.258, 0.961, 0.6949], ["Fe", "2a", 0.0072, 0.3177, 0.0915], ["Fe", "2a", 0.4475, 0.8212, 0.3933], ["Ge", "2a", 0.0466, 0.2978, 0.5969], ["Ge", "2a", 0.2521, 0.2724, 0.9267], ["Ge", "2a", 0.2663, 0.2475, 0.2649], ["Ge", "2a", 0.2718, 0.3609, 0.4273], ["Ge", "2a", 0.3112, 0.3852, 0.7688], ["Ge", "2a", 0.4876, 0.8374, 0.8935], ["Se", "2a", 0.0084, 0.8927, 0.5247], ["Se", "2a", 0.0278, 0.1772, 0.1863], ["Se", "2a", 0.0289, 0.7333, 0.034], ["Se", "2a", 0.0569, 0.4449, 0.6875], ["Se", "2a", 0.2132, 0.6924, 0.3937], ["Se", "2a", 0.2235, 0.943, 0.8922], ["Se", "2a", 0.2246, 0.4322, 0.2998], ["Se", "2a", 0.2452, 0.4403, 0.0973], ["Se", "2a", 0.2774, 0.1991, 0.8014], ["Se", "2a", 0.2897, 0.4571, 0.894], ["Se", "2a", 0.2993, 0.1762, 0.3925], ["Se", "2a", 0.3161, 0.1976, 0.6], ["Se", "2a", 0.4106, 0.922, 0.2736], ["Se", "2a", 0.4441, 0.7281, 0.7779], ["Se", "2a", 0.4829, 0.9402, 0.5033], ["Se", "2a", 0.4987, 0.2022, 0.0069]]}}, "notes_on_the_results": {"notes": ["Relaxed K₂FeGe₃Se₈: space group P2_1, 56 atoms in the primitive cell, 27.77 Å³ per atom, 4.20 g/cm³", "Neighbours: K1 and K2 have 8 Se at 3.29 to 4.03 Å [1 more Se at 4.16 to 4.21 Å]. K3 has 7 Se at 3.29 to 3.84 Å [2 more Se at 4.26 to 4.38 Å]. K4 has 8 Se at 3.40 to 3.89 Å [1 more Se at 4.51 Å]. Fe1 and Fe2 have 4 Se at 2.35 to 2.44 Å [FeSe₄ tetrahedron, angles 95 to 119°]. Ge1, Ge2, Ge3, Ge4, Ge5 and Ge6 have 4 Se at 2.34 to 2.46 Å [GeSe₄ tetrahedron, angles 97 to 117°]. Se1, Se7 and Se9 have 2 Ge at 2.39 to 2.46 Å (82 to 98° apart) and 3 K at 3.38 to 3.84 Å. Se2, Se8 and Se12 have 1 Ge at 2.34 to 2.38 Å, 1 Fe at 2.35 to 2.42 Å (Ge–Se–Fe 96 to 106°) and 1 K at 3.30 to 3.47 Å. Se3 has 1 Ge at 2.36 Å, 1 Fe at 2.43 Å (Ge–Se–Fe 97°) and 3 K (1 at 3.29, 1 at 3.64 and 1 at 3.80 Å). Se4 and Se16 have 2 Ge at 2.39 to 2.44 Å (96 to 97° apart) and 1 K at 3.34 to 3.51 Å. Se5, Se6 and Se13 have 1 Ge at 2.36 to 2.38 Å, 1 Fe at 2.38 to 2.44 Å (Ge–Se–Fe 97 to 101°) and 2 K at 3.29 to 3.64 Å. Se10 and Se14 have 2 Ge at 2.41 to 2.46 Å (83 to 98° apart) and 2 K at 3.44 to 3.86 Å. Se11 has 2 Ge at 2.41 and 2.43 Å (83° apart) and 2 K at 3.48 and 4.03 Å. Se15 has 1 Ge at 2.34 Å, 1 Fe at 2.43 Å (Ge–Se–Fe 98°) and 2 K at 3.47 and 3.89 Å. The shortest Ge–Ge distance is 3.20 Å, Fe–Ge 3.53 Å, K–Fe 3.86 Å and K–Ge 3.95 Å.", "DFT ends in this structure both from the starting structure and from a learned potential's guess.", "Formation energy: −0.499 eV per atom, from bcc K (space group Im-3m), ferromagnetic bcc Fe (space group Im-3m), Ge (space group Fd-3m) and trigonal Se (space group P3_121).", "Magnetism: undecided, since a doubled cell would be over our limit of 80 atoms, and so spins that are one cell apart couldn't be opposed, as in Fe–Fe pairs at 7.40 Å. The results here are for the lowest order that was found without doubling the cell, which is antiferromagnetic, with no net moment. Spins are opposed in all of the Fe1–Fe1 pairs at 6.82 Å and in all of the Fe2–Fe2 pairs at 7.09 Å. The spins form alternating (110) layers, 2.9 to 3.4 Å apart. The moments within atomic spheres, whose radii are about 0.4 of each atom's shortest bond and so grow with it, are Fe1 ±3.07, Fe2 ±3.07, Se2 ±0.06, Se3 ±0.06, Se5 ±0.06, Se6 ±0.06, Se8 ±0.07, Se12 ±0.07, Se13 ±0.06, Se15 ±0.06 μB. With these spins parallel, the net moment is 4.00 μB per formula unit, which counts the spin outside the spheres too.", "This is the lowest state found from five collinear starts. On the structure relaxed from parallel spins, rougher runs with fewer k-points give the states these energies in meV per Fe, by the share of pairs that are opposed: this order (all of Fe1–Fe1 at 6.82 Å and none of Fe1–Fe2 at 8.46 Å), −7.3; none of Fe1–Fe1 at 6.82 Å and all of Fe1–Fe2 at 8.46 Å, −6.1; all of Fe1–Fe1 at 6.82 Å and all of Fe1–Fe2 at 8.46 Å, −5.0; parallel, 0. With the full k-points, and relaxed only where that promised a gain, this state lies 6.8 meV per Fe below parallel spins. Relaxing this order promised next to no gain, so its structure is the one to which the parallel start relaxed. The list leaves out the state without moments, which lies at +1305.", "Band gap (vdW-DF-cx): none, or under 0.05 eV, as the valence and conduction bands touch or nearly do. The density of states at the Fermi level, averaged over about 0.1 eV, is 0.15 per eV per atom."]}, "run_times": {"this_calculation": ["The learned potential PET-OMat, first guess at the structure, which DFT may not use (56 atoms): 21 s on 4 vCPUs (AMD EPYC).", "VASP, vdW-DF-cx single point, 10 runs (56 atoms): from 14 min (20 k-points, light settings) to 95 min (36 k-points, spin-polarised) on 32 vCPUs, summing to 7.6 h.", "The learned potential PET-OMat, finite-difference Hessian to precondition DFT's relaxation, 3 runs (56 atoms): 28 to 36 s each on 4 vCPUs (AMD EPYC), summing to 99 s.", "VASP, vdW-DF-cx relaxation, 3 runs (56 atoms, spin-polarised): from 2.0 h (16 k-points, 3 steps) to 7.6 h (16 k-points, 8 steps) on 32 vCPUs (AMD EPYC), summing to 12 h.", "VASP, vdW-DF-cx single point with band energies (56 atoms, 36 k-points, bands at 100 k-points, spin-polarised): 8.3 h on 32 vCPUs (AMD EPYC).", "Together these used 893 vCPU-hours."]}}